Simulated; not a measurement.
{"title": "A matched pair for the selective deposition of HfO₂: Hf(NMe₂)₄, with HCOOH as the inhibitor, on Cu(111) and on SiO₂", "precursor": "Hf(NMe₂)₄ [tetrakis(dimethylamido)hafnium]", "inhibitor": "HCOOH [formic acid]", "co-reactant": "H₂O [water]", "series": ["Selective deposition: Hf(NMe₂)₄ [tetrakis(dimethylamido)hafnium], after each inhibitor, on two surfaces. The first is bare Cu(111), and the second is amorphous SiO₂ with 4.1 OH per nm²"], "method": "Plane-wave PAW DFT, on periodic slabs. Learned potentials quenched any glass and proposed the poses and paths, and r²SCAN+rVV10 refined the lowest, so it gives the structures, bond lengths and charges. The other functionals' energies are single points on those structures, with hybrids only where the slab has a gap. A lower pose or path may exist, and only a few sorts of first reaction were searched. On a layer those were up to three sorts at what is left of the surface, and one attack on the inhibitor.", "known_errors": "Such calculations failed our test of whether they predict a measured selectivity. A kinetic rule, which we fixed beforehand, turned their energies into a call of growth on one surface, on the other, or with no selectivity. It was right for 22 of 50 published cases (44%), where always saying “no selectivity” is right for 25. Of the 25 selective cases it got 6 and had 3 backwards, and it called 9 of the other 25 selective. Where all the functionals agreed it was right for 19 of 38. On 24 further cases it got 11, as does that same guess. This tests the slabs, the energies and that rule together, and says nothing of any one energy's accuracy. The simpler comparisons of rates that are given here weren't tested themselves, and neither they nor the methods' agreement should be read as a forecast of whether or where a film grows. Each surface is one small, ideal patch, which is taken to stay as it is. A rate is that of the most reactive site that was found, however scarce, so a face with few such sites can seem as reactive as one with many. Steps, grain boundaries, dirt, later reactions, the precursor's decomposition in the gas and the growth of nuclei are left out, so a ratio of first steps' rates isn't a film's selectivity. This method's transition states missed our check against measurements: r²SCAN+rVV10 put 18 of 19, mostly of small molecules on silicon and metals, lower against the gas than experiments do, and was off by 0.38 eV on average (76% of their mean size, or 3.7 decades in a rate at 250 °C), and rev-vdW-DF2 by 0.30 eV (59%). A second check judged r²SCAN+rVV10's mean errors by pass marks that we fixed beforehand. Its measurements are mostly of small molecules, and its desorptions mostly of weakly bound ones, near 200 K. The 55 free-energy barriers to desorption from metals were 22% off, mostly too high, which passes, but is no better than guessing one value for all (rev-vdW-DF2 was 30% off, mostly too low, and misses). Without Au and Ag r²SCAN+rVV10's error is 32%, which would miss. The 31 on bare oxides and graphite were 18% off, which passes (rev-vdW-DF2 was 29% off, and misses). The 20 prefactors of desorption were 1.5 decades off, mostly too high, which only just passes, but is no better than guessing one value for all. The 16 free-energy barriers to a first reaction on metals were 26% off, mostly too low, which misses (rev-vdW-DF2 was 26% off, mostly too low, and misses). The 14 free-energy barriers to a layer's decomposition on metals were 51% off, mostly too high, which misses, and is no better than guessing one value for all (rev-vdW-DF2 was 50% off, and misses). The worst was four times too high, in a perfect layer that left its fragments no free site, and 3 more layers gave no value. The 10 chances that a precursor reacts at a collision were 4.2 decades off, too high in 8, which misses, and is no better than guessing one value for all (rev-vdW-DF2 was 4.0 decades off, too high in 8, and misses). About half of those references are our estimates from the dose that saturates a face, whereas the calculation is for its best site. The 12 chances that H₂ or CH₄ reacts at a collision with a metal were 1.6 decades off, too high in 12, which passes (rev-vdW-DF2 was 1.0 decades off, too high in 10, and passes). The 43 full layers' densities were 27% off, which misses. On metals the outcome was right for 42 of 43 molecules that react on heating, and 18 of 27 that leave whole, which misses. Another 5 of its slowest cases hadn't ended. No rate was checked for a precursor of Mo, Ru or Hf, on a native oxide, or for any precursor on a layer. The SiO₂ slab isn't in its lowest form. The values here count from the slab as it was prepared, unless they say otherwise.", "definitions": "Energies are electronic ones, in eV, with no zero-point term. A binding energy, a top and a reaction energy count from the surface and the molecule apart, and are negative where they lie lower. A reaction's top is its highest saddle, or what stands in for one, and its products may lie higher still. Its barrier is that top above the whole molecule's bound state, as it's given. No barrier was searched between that state and the gas or a path's start, so the desorption barrier is taken as the binding's size. A reaction's values are those of the site where its path was followed, and its product may lie lower at another. A table of the fastest reaction's rates takes each method's own fastest at each temperature. But on a layer each reaction's way in from the gas was followed too, and gives the top where it's the harder step. A layer's loss counts from the intact layer, with any co-reactant apart. It's that of one of the better-held molecules, so a weaker one may go sooner, and the last ones later. A method that has no value for it is given r²SCAN+rVV10's in the fates. Those and the uptakes are a freshly dosed layer's, before any co-reactant. A star marks what is bound to the surface, and ·H a molecule or ligand that has taken up a hydrogen.", "rates": {"about": "Rates are by transition-state theory, from each named method's energies on r²SCAN+rVV10's structures, with a value for each temperature. The spread is the range of the methods' logarithms. rev-vdW-DF2 and optB88-vdW are close kin, so their agreement shows little. Gases are ideal, with their translation, rigid rotation, symmetry number and spin. Calculated vibrations are r²SCAN+rVV10's harmonic ones, of the whole molecule and of the surface's light atoms that it engages. A small imaginary one counts as real, and any under 50 cm⁻¹ is raised to that. Estimated vibrations come from a rule of ours, which turns a gas's rigid motions into soft vibrations and is fitted to calculated ones, so their prefactors are only typical ones. On 919 calculated states, most of them outside that fit, it misses the free energy's thermal part by 12% on average (about 13-fold in a rate at 280 °C), and by far more with bulky ligands, so it's shifted to match a like calculated state where there is one. For a bulky precursor that is bonded or reacting on an insulator's layer, that shift instead comes from fits of ours to how tightly its structure is held, made on about 4,000 calculated states. With each face left out in turn, they miss those states' thermal part by 5% on average (about threefold in a rate at 250 °C). They're less sure in the most crowded states, and at a top that is no saddle. On a conductor's layer the same fits are used, and are less sure, since they were made on insulators. They're corrected there by half of their mean miss on the clean face, for that precursor or else for others. Every site is taken to cover 0.2 nm², to match the calculated one, to ignore its neighbours and to trap each molecule that strikes it while it's empty. Desorption follows from that by detailed balance. “At once” marks a constant over kT/h, about 10¹³ s⁻¹, where this theory fails and no spread is given. A reaction's rate is how fast an unreacted site is converted for good, if that were its only reaction. A product can fall back until its by-product leaves, or until a further step uses it up, which is assumed to take a second. Only the time that a site spends unreacted is counted, so a rate can exceed that step's. A reaction with no barrier, whose product lies below the bound molecule, is taken straight from the gas, with no wait as that molecule, so its rate is an upper limit. A layer's group that leaves as a molecule counts as lost only once it's in the gas. An H atom that splits off an arriving molecule on a metal is assumed not to return. The rate includes the wait for a molecule, so it can't exceed the collisions, and methods that all reach that limit may still differ on the barrier. Tunnelling, other conformers and a weakly bound molecule's free gliding are left out, so the spread isn't the whole error. These are single steps on an ideal face, and not rates of growth.", "celsius": [150, 250, 350], "pressures_Pa": {"precursor": 10, "inhibitor": 100, "co-reactant": 100}}, "surfaces": {"Cu(111)": {"is": "bare Cu(111)", "work_function_eV": {"r²SCAN+rVV10": 4.93}}, "SiO₂": {"is": "amorphous SiO₂ with 4.1 OH per nm²", "note": "This is one patch of 1.5 nm² of one glass, whose sites differ from each other and from other patches'. It has strained small rings, and hollows about 5 Å deep.", "slab's_band_edges_from_the_vacuum_eV": {"r²SCAN+rVV10": {"highest_filled": -8.15, "lowest_empty": -1.93}, "HSE06-D3(BJ)": {"highest_filled": -9.09, "lowest_empty": -1.75}}}}, "precursor_on_the_clean_surfaces": {"Cu(111)": "It isn't given here.", "SiO₂": "It isn't given here."}, "inhibitor_on_the_clean_surfaces": {"Cu(111)": {"cell": "0.88 nm², 64 atoms before the gas, 4×4 k-points and 540 eV", "whole_molecule": {"held_by": "1 bond between its O and the face's Cu", "shortest_distances_Å": {"its O to the face's Cu": 2.12}, "bader_charge_of_the_bound_molecule_e": -0.05, "binding_energy_eV": {"r²SCAN+rVV10": -0.6, "rev-vdW-DF2": -0.4, "optB88-vdW": -0.45, "spread": "0.20 eV (33%)"}, "vibrations": "calculated", "desorption": {"log10_prefactor_per_second_at_250_C": 16.0, "log10_rate_constant_per_second": {"r²SCAN+rVV10": [9.8, 11.0, 11.8], "rev-vdW-DF2": [12.1, 12.8, "at once"], "optB88-vdW": [11.5, 12.4, 13.0], "spread": [2.3, 1.8, null]}}}, "fastest_reaction_by_r²SCAN+rVV10_at_250_C": {"equation": "HCOOH → O₂CH* + H*, by O–H scission", "doubts": ["Some of these results are doubtful; see the notes after them."], "sort": "scission of its O–H bond", "lengths_at_its_top_Å": {"O–H, parting": 1.49}, "bader_charge_of_the_gas's_atoms_at_its_end_e": -0.96, "reaction_energy_eV": {"r²SCAN+rVV10": -1.17, "rev-vdW-DF2": -0.73, "optB88-vdW": -0.78, "spread": "0.44 eV (38%)"}, "vibrations": "calculated", "log10_prefactor_per_second_at_250_C": 12.9, "notes_on_the_results": {"doubts": ["By r²SCAN+rVV10 at 250 °C its H could return within a second, so its rate holds only if that H is carried off."]}}, "other_reactions": [{"equation": "HCOOH → CHO₂* + H*, by C–H scission", "r²SCAN+rVV10": {"reaction_energy_eV": -0.38}}]}, "SiO₂": {"whole_molecule": {"held_by": "2 hydrogen bonds between its O and the face's H and 1 hydrogen bond between its H and the face's O", "shortest_distances_Å": {"its O to the face's H": 1.73, "its H to the face's O": 1.77}, "bader_charge_of_the_bound_molecule_e": 0.01, "binding_energy_eV": {"r²SCAN+rVV10": -0.91, "rev-vdW-DF2": -0.85, "optB88-vdW": -0.94, "HSE06-D3(BJ)": -0.9, "ωB97M-V": -0.86, "spread": "0.09 eV (10%)"}, "vibrations": "calculated", "desorption": {"log10_prefactor_per_second_at_250_C": 17.3, "log10_rate_constant_per_second": {"r²SCAN+rVV10": [7.7, 9.5, 10.8], "rev-vdW-DF2": [8.5, 10.2, 11.3], "optB88-vdW": [7.4, 9.3, 10.6], "HSE06-D3(BJ)": [7.8, 9.7, 10.9], "ωB97M-V": [8.3, 10.0, 11.2], "spread": [1.1, 0.9, 0.7]}}}, "fastest_reaction_by_r²SCAN+rVV10_at_250_C": {"equation": "OH* + HCOOH → O₂CH* + H₂O", "doubts": ["Some of these results are doubtful; see the notes after them."], "sort": "condensation of its O–H with the face's O–H group", "lengths_at_its_top_Å": {"O–H, parting": 2.95, "Si–O, parting": 2.04, "H–O, forming": 0.96, "Si–O, forming": 1.71}, "reaction_energy_with_the_by_product_in_the_gas_eV": {"r²SCAN+rVV10": 0.1, "rev-vdW-DF2": 0.12, "optB88-vdW": 0.08, "HSE06-D3(BJ)": 0.09, "ωB97M-V": 0.07, "spread": "0.05 eV (50%)"}, "the_same_with_the_product_settled_to_a_lower_form_which_the_rates_do_not_use_eV": {"r²SCAN+rVV10": -0.04, "rev-vdW-DF2": -0.03, "optB88-vdW": -0.08, "HSE06-D3(BJ)": -0.06, "ωB97M-V": -0.05, "spread": "0.05 eV"}, "desorption_barrier_of_the_by_product_eV": {"r²SCAN+rVV10": 0.57, "rev-vdW-DF2": 0.52, "optB88-vdW": 0.57, "HSE06-D3(BJ)": 0.54, "ωB97M-V": 0.49, "spread": "0.08 eV (14%)"}, "vibrations": "calculated and estimated", "log10_prefactor_per_second_at_250_C": 11.9, "notes_on_the_results": {"doubts": ["A stretch of its way has no located saddle, and a higher one may lie there.", "Its top has no imaginary vibration among the atoms that were moved, so it's very flat, or needs more of the face to move."]}}, "other_reactions": [{"equation": "HCOOH → O₂CH* + H*, by O–H scission, opening one of the face's Si–O bonds", "doubts": ["Some of these results are doubtful; see the notes after them."], "r²SCAN+rVV10": {"reaction_energy_eV": -1.07}, "notes_on_the_results": {"doubts": ["A path with a saddle 0.11 eV lower was passed over, for its poorer product or its other stages.", "Its reaction energy is that of a lower form of the product, to which no way was calculated."]}}]}}, "inhibitor_layers": {"Cu(111)": {"form": "a layer of CHO₂ from HCOOH, held by O–Cu bonds (HCOOH → CHO₂* + ½ H₂)", "molecules_in_the_cell": 10, "molecules_per_nm2": 6.7, "height_Å": 3.6, "bonds_to_the_face": {"O–Cu": {"for_each_molecule": 2.6, "mean_Å": 2.06}}, "share_of_the_face_hidden_from_above": 0.92, "widest_opening_from_above_Å": 0.9, "widest_opening_with_one_missing_Å": 3.0, "energy_of_adding_the_first_eV": {"r²SCAN+rVV10": -0.81, "rev-vdW-DF2": -0.52, "optB88-vdW": -0.62, "spread": "0.29 eV (36%)"}, "loss_by_heat": {"equation": "CHO₂* → H* + CO₂", "doubts": ["Some of these results are doubtful; see the notes after them."], "reaction_energy_with_the_by_product_in_the_gas_eV": {"r²SCAN+rVV10": 0.66, "rev-vdW-DF2": 0.36, "optB88-vdW": 0.49, "spread": "0.30 eV (45%)"}, "vibrations": "calculated", "log10_rate_per_molecule_per_second": {"r²SCAN+rVV10": [3.9, 5.8, 7.1], "rev-vdW-DF2": [5.1, 6.8, 7.9], "optB88-vdW": [4.6, 6.3, 7.5], "spread": [1.2, 1.0, 0.8]}, "notes_on_the_results": {"doubts": ["A stretch of its way has no located saddle, and a higher one may lie there."]}}, "loss_by_H₂O": {"equation": "CHO₂* + H₂O → HCOOH + OH*", "doubts": ["Some of these results are doubtful; see the notes after them."], "reaction_energy_with_the_by_product_in_the_gas_eV": {"r²SCAN+rVV10": 0.32, "rev-vdW-DF2": 0.16, "optB88-vdW": 0.21, "spread": "0.16 eV (50%)"}, "vibrations": "calculated", "log10_rate_per_molecule_per_second": {"r²SCAN+rVV10": [2.9, 3.4, 3.4], "rev-vdW-DF2": [3.9, 3.6, 3.3], "optB88-vdW": [3.9, 3.8, 3.5], "spread": [1.0, 0.4, 0.2]}, "notes_on_the_results": {"doubts": ["This is of H₂O's binding. The face has rearranged under the bound molecule, in that 4 of its Cu–O bonds parted. The binding includes that, and no barrier to it was searched for."]}}}, "SiO₂": {"form": "a layer of CHO₂ from HCOOH, held by O–Si bonds, in place of some of the face's OH (HCOOH + OH* → CHO₂* + H₂O)", "molecules_in_the_cell": 6, "molecules_per_nm2": 4.1, "height_Å": 1.2, "bonds_to_the_face": {"O–Si": {"for_each_molecule": 1.0, "mean_Å": 1.65}}, "share_of_the_face_hidden_from_above": 0.53, "widest_opening_from_above_Å": 4.7, "widest_opening_with_one_missing_Å": 4.8, "energy_of_adding_the_first_eV": {"r²SCAN+rVV10": -0.04, "rev-vdW-DF2": -0.04, "optB88-vdW": -0.08, "HSE06-D3(BJ)": -0.06, "ωB97M-V": -0.05, "spread": "0.04 eV"}, "notes_on_the_results": {"doubts": ["At 200 °C, with the inhibitor at 100 Pa and what it gives off at 0.1 Pa, this layer's free energy is about 0.8 eV a cell above that of a layer of 2 molecules, by r²SCAN+rVV10 and a lone molecule's thermal terms. So it would fill only with more of the inhibitor, or less of that gas."]}}}, "precursor_on_a_full_layer": {"Cu(111)": {"note": "These take the layer as given, though r²SCAN+rVV10 doesn't show it to stay at 150 or 250 or 350 °C.", "cell": "1.48 nm², with 148 atoms in the slab and its layer, 2×2 k-points and a cutoff of 540 eV", "whole_molecule": {"held_by": "bonding of its Hf to an inhibitor's O", "shortest_distances_Å": {"its Hf to an inhibitor's O": 2.31}, "height_of_its_Hf_above_the_undisturbed_layer's_highest_heavy_atom_Å": 3.2, "bader_charge_of_the_bound_molecule_e": 0.25, "binding_energy_eV": {"r²SCAN+rVV10": -0.9, "rev-vdW-DF2": -0.82, "optB88-vdW": -1.15, "spread": "0.33 eV (37%)"}, "vibrations": "estimated", "desorption": {"log10_prefactor_per_second_at_250_C": 20.2, "log10_rate_constant_per_second": {"r²SCAN+rVV10": [9.9, 11.9, "at once"], "rev-vdW-DF2": [10.9, 12.7, "at once"], "optB88-vdW": [6.9, 9.5, 11.2], "spread": [4.0, 3.2, null]}}}, "fastest_reaction_by_r²SCAN+rVV10_at_250_C": {"equation": "Hf(NMe₂)₄ → C₈H₂₃HfN₄* + H*, by C–H scission", "doubts": ["Some of these results are doubtful; see the notes after them."], "sort": "scission of one of its C–H bonds", "lengths_at_its_top_Å": {"C–H, parting": 1.44}, "reaction_energy_eV": {"r²SCAN+rVV10": -1.21, "rev-vdW-DF2": -1.05, "optB88-vdW": -1.4, "spread": "0.35 eV (29%)"}, "vibrations": "estimated", "log10_prefactor_per_second_at_250_C": 12.2, "notes_on_the_results": {"doubts": ["By r²SCAN+rVV10 at 250 °C its H could return within a second, so its rate holds only if that H is carried off.", "Its saddle wasn't followed down to the reactants and the products.", "The search moved inhibitors by up to 2.2 Å across the face, and the energies include that. No barrier to those moves was calculated, so the layer may block more than this shows."]}}, "other_reactions": [{"equation": "Hf(NMe₂)₄ → Hf(NMe₂)₃* + NMe₂*", "doubts": ["Some of these results are doubtful; see the notes after them."], "r²SCAN+rVV10": {"reaction_energy_eV": -1.25}, "notes_on_the_results": {"doubts": ["At 250 °C its product mostly falls back.", "The search moved inhibitors by up to 2.9 Å across the face, and the energies include that. No barrier to those moves was calculated, so the layer may block more than this shows."]}}, {"doubts": ["Some of these results are doubtful; see the notes after them."], "r²SCAN+rVV10": {"reaction_energy_eV": -1.24}, "notes_on_the_results": {"doubts": ["Its top is a constrained structure, and no saddle.", "Its top is a structure with its reacting bonds held near the proposed lengths, since DFT's own scan from there met no smooth crest (a tenth of such scans rose by over 0.2 eV and then fell).", "Other bonds changed too, or an inhibitor was pushed up, and the energies include that."]}}]}, "SiO₂": {"not_searched": ["The layer leaves no site for exchange of its NMe₂ with the face's O–H."], "whole_molecule": {"held_by": "bonding of its Hf to an inhibitor's O", "shortest_distances_Å": {"its Hf to an inhibitor's O": 2.44}, "height_of_its_Hf_above_the_undisturbed_layer's_highest_heavy_atom_Å": 0.8, "bader_charge_of_the_bound_molecule_e": 0.06, "binding_energy_eV": {"r²SCAN+rVV10": -0.92, "rev-vdW-DF2": -0.67, "optB88-vdW": -1.07, "HSE06-D3(BJ)": -0.82, "ωB97M-V": -1.0, "spread": "0.40 eV (43%)"}, "vibrations": "estimated", "desorption": {"log10_prefactor_per_second_at_250_C": 20.9, "log10_rate_constant_per_second": {"r²SCAN+rVV10": [11.1, 13.0, "at once"], "rev-vdW-DF2": ["at once", "at once", "at once"], "optB88-vdW": [9.3, 11.5, 13.0], "HSE06-D3(BJ)": [12.2, "at once", "at once"], "ωB97M-V": [10.2, 12.2, "at once"]}}}, "fastest_reaction_by_r²SCAN+rVV10_at_250_C": {"equation": "Hf(NMe₂)₄ → its products* (C–N formed and Hf–N parted)", "doubts": ["Some of these results are doubtful; see the notes after them."], "sort": "the reaction of a pose as DFT relaxed it", "reaction_energy_eV": {"r²SCAN+rVV10": -1.91, "rev-vdW-DF2": -1.53, "optB88-vdW": -1.8, "HSE06-D3(BJ)": -1.81, "ωB97M-V": -2.02, "spread": "0.49 eV (26%)"}, "vibrations": "estimated", "notes_on_the_results": {"doubts": ["No barrier was found on the path to its product. By r²SCAN+rVV10 at 250 °C its product mostly falls back, so its rate rests on the assumed further step, and would be higher if that is quicker.", "That nothing hinders its way from the gas is the learned potential's finding alone.", "Other bonds changed too, or an inhibitor was pushed up, and the energies include that."]}}, "other_reactions": [{"equation": "[CHO₂]* + Hf(NMe₂)₄ → NMe₂* + [CHO₂]Hf(NMe₂)₃, where the inhibitor's group is in square brackets", "doubts": ["Some of these results are doubtful; see the notes after them."], "r²SCAN+rVV10": {"reaction_energy_with_the_by_product_in_the_gas_eV": -1.14}, "notes_on_the_results": {"doubts": ["Its saddle is so flat that the precursor's and the reacting atoms' vibrations show no unstable mode, so it may be only a shoulder."]}}]}}, "precursor_on_a_layer_with_one_molecule_missing": {"Cu(111)": {"note": "These take the layer as given, though r²SCAN+rVV10 doesn't show it to stay at 150 or 250 or 350 °C.", "cell": "1.48 nm², with 144 atoms in the slab and its layer, 2×2 k-points and a cutoff of 540 eV", "doubts": ["Some of these results are doubtful; see the notes after them."], "not_searched": ["No further reaction was searched, since in the learned potential the precursor reacts freely with the face itself."], "whole_molecule": {"held_by": "bonding of its Hf to an inhibitor's O", "shortest_distances_Å": {"its Hf to an inhibitor's O": 2.19}, "height_of_its_Hf_above_the_undisturbed_layer's_highest_heavy_atom_Å": 2.5, "bader_charge_of_the_bound_molecule_e": 0.78, "binding_energy_eV": {"r²SCAN+rVV10": -1.44, "rev-vdW-DF2": -1.36, "optB88-vdW": -1.78, "spread": "0.42 eV (29%)"}, "vibrations": "estimated", "desorption": {"log10_prefactor_per_second_at_250_C": 21.4, "log10_rate_constant_per_second": {"r²SCAN+rVV10": [4.6, 7.8, 10.0], "rev-vdW-DF2": [5.5, 8.6, 10.6], "optB88-vdW": [0.5, 4.5, 7.2], "spread": [5.0, 4.1, 3.4]}}}, "fastest_reaction_by_r²SCAN+rVV10_at_250_C": {"equation": "Hf(NMe₂)₄ → C₈H₂₃HfN₄* + H*, by C–H scission", "doubts": ["Some of these results are doubtful; see the notes after them."], "sort": "scission of one of its C–H bonds", "lengths_at_its_top_Å": {"C–H, parting": 1.41}, "reaction_energy_eV": {"r²SCAN+rVV10": -1.83, "rev-vdW-DF2": -1.59, "optB88-vdW": -1.94, "spread": "0.35 eV (19%)"}, "vibrations": "estimated", "log10_prefactor_per_second_at_250_C": 12.7, "notes_on_the_results": {"doubts": ["By r²SCAN+rVV10 at 250 °C its H could return within a second, so its rate holds only if that H is carried off.", "Its saddle wasn't followed down to the reactants and the products.", "The search moved inhibitors by up to 1.9 Å across the face, and the energies include that. No barrier to those moves was calculated, so the layer may block more than this shows."]}}, "notes_on_the_results": {"doubts": ["The search moved inhibitors by up to 2.3 Å across the face, and the energies include that. No barrier to those moves was calculated, so the layer may block more than this shows."]}}, "SiO₂": {"whole_molecule": {"held_by": "bonding of its Hf to an inhibitor's O", "shortest_distances_Å": {"its Hf to an inhibitor's O": 2.47}, "height_of_its_Hf_above_the_undisturbed_layer's_highest_heavy_atom_Å": 0.2, "bader_charge_of_the_bound_molecule_e": 0.06, "binding_energy_eV": {"r²SCAN+rVV10": -1.11, "rev-vdW-DF2": -0.84, "optB88-vdW": -1.23, "HSE06-D3(BJ)": -0.98, "ωB97M-V": -1.18, "spread": "0.39 eV (35%)"}, "vibrations": "estimated", "desorption": {"log10_prefactor_per_second_at_250_C": 21.0, "log10_rate_constant_per_second": {"r²SCAN+rVV10": [9.1, 11.4, 12.9], "rev-vdW-DF2": [12.3, "at once", "at once"], "optB88-vdW": [7.6, 10.2, 11.9], "HSE06-D3(BJ)": [10.5, 12.6, "at once"], "ωB97M-V": [8.2, 10.7, 12.3], "spread": [4.7, null, null]}}}, "other_reactions": [{"equation": "[CHO₂]* + Hf(NMe₂)₄ → NMe₂* + [CHO₂]Hf(NMe₂)₃, where the inhibitor's group is in square brackets", "doubts": ["Its way in between the inhibitors wasn't followed all the way from the gas, and may have a higher point."], "r²SCAN+rVV10": {"reaction_energy_with_the_by_product_in_the_gas_eV": -0.98}}]}}, "comparison": {"about": "These are calculated steps on ideal slabs, and no forecast of whether or where a film grows, even where the methods agree. A rule that we built on such steps called 22 of 50 published cases of selective deposition rightly (44%), where always saying “no selectivity” gets 25. What follows comes from the same states as the rates above. The precursor's uptake is how often an empty site gains it for at least a second. Where the bound molecule stays that long, every collision is assumed to count, less any that a calculated saddle before that state turns back. Otherwise it's the collisions times the chance of its likeliest reaction that leaves its central atom there. It has a range where a product can fall back or carry that atom off, or where the whole molecule, if it ignored its neighbours, would fill most sites but leaves within a second, as the further step that uses that state up takes a second or no time. Where r²SCAN+rVV10 has a by-product leave within that second, its calculated exit is the further step, and gives no range. By our own criterion the inhibitor stays where a lone molecule takes the layer's form within 100 s at 100 Pa, and then can't return to the gas within a second. A form that loses an H to a metal, or an acidic one to a bare metallic nitride's N or a metal's adsorbed O (whose hop to the metal is assumed), stays instead unless it's over 0.2 eV uphill in free energy, with that H adsorbed or gone as H₂ at 0.1 Pa, and always where we lack the H's energy. The layer is then taken to be complete, unless heat removes one of its molecules, or takes one over the top of a scission on a metal (other than a β hydrogen's), within a second, which may only thin it, and the precursor then has no rate. Nor has it where a form that wouldn't last crosses such a top, or loses one of two fragments other than H, sooner than it returns to the gas. Otherwise, where no form stays the surface is taken to be clean, though a few molecules may still break there, and where only another form does, whose layer wasn't calculated, the precursor has no rate. A layer is full by our own cut-off on what a further molecule gains, and a missing molecule's site is as it was before the inhibitor came. Further bonds, cross-links and reactions of a molecule's leftover ligands are left out, and only a few sorts of loss were searched. A form that has given off a by-product is assumed not to return, though on a hydroxylated oxide it might, by taking a neighbouring OH's proton.", "the_inhibitor's_fate": {"Cu(111)": {"r²SCAN+rVV10": ["thins or decomposes", "thins or decomposes", "thins or decomposes"], "rev-vdW-DF2": ["thins or decomposes", "thins or decomposes", "thins or decomposes"], "optB88-vdW": ["thins or decomposes", "thins or decomposes", "thins or decomposes"]}, "SiO₂": {"note": "These leave out its decomposition, which has no calculated rate.", "r²SCAN+rVV10": ["stays but may not fill its layer", "stays but may not fill its layer", "stays but may not fill its layer"], "rev-vdW-DF2": ["stays but may not fill its layer", "stays but may not fill its layer", "stays but may not fill its layer"], "optB88-vdW": ["stays but may not fill its layer", "stays but may not fill its layer", "stays but may not fill its layer"], "HSE06-D3(BJ)": ["stays but may not fill its layer", "stays but may not fill its layer", "stays but may not fill its layer"], "ωB97M-V": ["stays but may not fill its layer", "stays but may not fill its layer", "stays but may not fill its layer"]}}, "at_250_C": {"the inhibitor": "By r²SCAN+rVV10, on Cu(111) the inhibitor thins or decomposes, and on SiO₂ it stays but may not fill its layer. On Cu(111) the layer's form lasts only if the H that it loses is carried off. On Cu(111) heat removes a better-held molecule of the layer in very roughly 10^-6 s (CHO₂* → H* + CO₂, +0.7 eV). What that leaves can differ from the calculated gap. On Cu(111) H₂O removes a better-held molecule of the layer in about 10^-3 s (CHO₂* + H₂O → HCOOH + OH*, +0.3 eV). What that leaves can differ from the calculated gap. On SiO₂ the full layer's free energy is about 0.7 eV a cell above that of 2 of its 6 molecules, with its by-product at 0.1 Pa, so it may not fill. On SiO₂ no rate is given for the layer's loss by heat or H₂O."}}, "run_times": {"about": "Measured hours of all the calculations that this pair draws on, most of which other records share. A card is a GPU.", "programs": ["dft", "dft", "PET-MAD-S 1.6.0", "dft-python", "simple-dftd3 1.7"], "r²SCAN+rVV10": {"core_hours": 1681.22}, "rev-vdW-DF2": {"core_hours": 236.15}, "optB88-vdW": {"core_hours": 166.47}, "HSE06-D3(BJ)": {"core_hours": 47.23, "card_hours": 0.07}, "ωB97M-V": {"core_hours": 115.64, "card_hours": 0.12}, "searches, and other runs": {"core_hours": 825.76, "card_hours": 0.27}}}